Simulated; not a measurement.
{"formula": "LiLa2WO6", "space_group": "P2_1/c", "property": "magnetic ground state among collinear orders", "method": {"name": "r²SCAN+U (U = 3 eV on W)", "program": "dft", "known_error": "On oxides and halides with a U in our tests, it told rightly whether a magnet has a net moment or is an antiferromagnet in 158 of 184, missed measured ordered moments by 0.3 μB on average, and gave an order to 10 of 11 that really have none. Its competing phases and elements may have used any of our builds. Put on one zero, their energies agreed within 0.13 meV per atom in nine of ten, but about one magnetic run in fifty ended in another state."}, "notes": ["The moments are spins alone, and a site's is that within a sphere whose radius is about 0.4 of its atom's shortest bond. That holds only a third to three quarters of a 4d or 5d ion's spin.", "The values with spin–orbit coupling rest on a further run, with no atom moved and the spins started along c. All the others leave it out.", "The gap in r²SCAN+U may be too narrow, but a U on Mo or W can also open a gap in a crystal that is really a metal.", "The magnetic orders were compared without spin–orbit coupling, which is strong on W, and can change which is lowest.", "A U can give moments to a compound with one d electron that really has none, as it does the metal SrVO₃, and VO₂, whose ions really pair."], "caution": "Some of these results are doubtful; see the notes after them.", "structure": {"cell": {"a": 5.643, "b": 5.664, "c": 9.716, "beta": 125.35}, "sites": [["Li", "2a", 0, 0, 0], ["La", "4e", 0.2403, 0.0546, 0.7485], ["W", "2d", 0.5, 0, 0.5], ["O", "4e", 0.1705, 0.1884, 0.4583], ["O", "4e", 0.255, 0.718, 0.4472], ["O", "4e", 0.3488, 0.0158, 0.2586]], "relaxed_in": "r²SCAN+U (U = 3 eV on W)", "starting_structure": "a calculated one from the Alexandria database"}, "values": {"magnetic_order": "antiferromagnetic", "kind_of_order_is_decided_in_this_method": true, "net_moment_μB_per_formula_unit": 0.0, "site_moments_μB": {"W": [0.41, -0.41]}, "with_spin_orbit": {"sizes_of_spin_moments_μB": {"W": 0.4}}, "without_it_on_the_same_k_points": {"sizes_of_spin_moments_μB": {"W": 0.41}}, "list_of_orders": [{"order": "the ground state's order (spins opposed in 4/5 of the W–W pairs at 5.63 Å and none at 5.66 Å)", "energy_meV_per_magnetic_atom": -1.1}, {"order": "spins opposed in 2/5 of the W–W pairs at 5.63 Å and none at 5.66 Å", "energy_meV_per_magnetic_atom": -0.6}, {"order": "spins opposed in 3/5 of the W–W pairs at 5.63 Å and none at 5.66 Å", "energy_meV_per_magnetic_atom": -0.1}, {"order": "spins opposed in 2/5 of the W–W pairs at 5.63 Å and all at 5.66 Å", "energy_meV_per_magnetic_atom": -0.1}, {"order": "parallel spins", "energy_meV_per_magnetic_atom": 0}]}, "ground_state": {"method": "r²SCAN+U", "program": "dft", "energy_above_hull_meV_per_atom": 26}, "notes_on_the_results": {"notes": ["By their coarse meshes of k-points, the list's energies can be several meV off.", "The lowest calculated mixture of competing phases rests on the fitted energy of W, with which that metal's compounds are usually off by 0.1 eV for each of its atoms, and seldom by over 0.3. Alloys and other metal-rich compounds of W are left out in r²SCAN+U, and one of them might lower the mixture.", "Spins are opposed in 4/5 of the W–W pairs at 5.63 Å and in none at 5.66 Å. The spins form alternating (001) layers, 4.0 Å apart.", "This is the lowest state found from nine collinear starts. The list's distances and energies, per W, are from rougher runs with fewer k-points, on the structure relaxed from parallel spins. With the full k-points, and relaxed only where that promised a gain, this state lies 1.1 meV per W below parallel spins. Relaxing this order promised next to no gain, so its structure is the one to which the parallel start relaxed. The list leaves out further states, from +0.4 up.", "The electrons with a U may settle in several states, and this is the lowest that a search found in this cell."]}}